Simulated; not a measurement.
{"formula": "Y3Bi2S", "space_group": "P-3m1", "property": "Bader charges", "method": {"name": "r²SCAN+rVV10, with Bader's analysis of the density", "program": "our DFT code", "known_error": "In our tests on over 100 crystals, our DFT code's and VASP's mean charges of an element differed by 0.01 e in the median, and by about 0.3 e at most, in perchlorates, where our DFT code's match a calculation with all the electrons."}, "notes": ["A Bader charge is not an oxidation state: in a salt it's usually smaller, and in an alloy it also counts how the atoms share the space.", "Our own script averages the atoms' charges, and gives any maximum of the density on a bond between two like atoms of a non-metal or metalloid to those atoms.", "Electrons between the atoms, as in an electride, count as an atom's unless the density has a maximum there.", "The values leave out spin–orbit coupling."], "values": {"mean_charges_e": {"Y": 1.7, "Bi": -1.7, "S": -1.69}, "mean_basin_volumes_Å3": {"Y": 16.8, "Bi": 42.2, "S": 30.0}}, "structure": {"cell": {"a": 4.258, "c": 10.495}, "sites": [["Y", "1a", 0, 0, 0], ["Y", "2d", "1/3", "2/3", 0.359], ["Bi", "2d", "1/3", "2/3", 0.8207], ["S", "1b", 0, 0, 0.5]], "relaxed_in": "r²SCAN+rVV10", "starting_structure": "a calculated one from the Open Quantum Materials Database"}, "ground_state": {"method": "r²SCAN+rVV10", "program": "our DFT code", "energy_above_hull_meV_per_atom": 68, "magnetic_order": "none"}, "run_times": {"this_property": ["Our DFT code, r²SCAN+rVV10 single point with Bader charges (6 atoms, 576 k-points): 17 s on 4 vCPUs (AMD EPYC)."]}}